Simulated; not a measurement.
{"subject": "Diffusion of one W adatom on two layers of pseudomorphic Re on Ru(0001)", "series": ["Adatoms on two layers of pseudomorphic Re on Ru(0001), in which the adatom changes", "W adatoms on Ru(0001), with a pseudomorphic cap beneath them, in which the cap changes"], "substrate": "The cell has Re₃₂Ru₄₈ and one adatom, in 10.79 × 10.79 Å at 60°, and is 24.0 Å high. It was cut from the hcp crystal (a = 2.697 Å in r²SCAN+rVV10, and r²SCAN+rVV10's c/a of 1.577), with close-packed rows along x, and its lowest 32 atoms are held. The added element's arrangement is a chosen model, begun on the sites that continue the metal's own stacking, and wasn't compared with others, such as mixed, clustered or misfitted ones. The clean slab was relaxed in each semilocal method, also from one random shake, which found nothing lower by over 0.02 eV. No other reconstruction was tried, whatever the real face does.", "method": {"r²SCAN+rVV10": "Plane-wave PAW in the DFT code, with a cutoff of 450 eV (the middle of a smooth one), 3 × 3 k-points centred on Γ, Gaussian smearing of 0.15 eV extrapolated to zero, and a dipole correction. Sites and saddles were run without spin, unless a test of each found a lower magnetic state. Each site and saddle is converged to 0.03 eV/Å on DFT's own forces, and each saddle's DFT curvature along its path is negative or nearly zero, unless a doubt says otherwise. Forces had an SCF tolerance of 1e-6 eV an atom, which is looser than the default. Each energy had the default, and the program's search for lower electronic states.", "PBEsol": "Converged in the same way at its own lattice constant (-0.2%), with a cutoff of 420 eV. Its points began at r²SCAN+rVV10's, and it had no search of its own for other sites or paths.", "RPBE": "Converged in the same way at its own lattice constant (+1.4%), with a cutoff of 420 eV. Its points began at r²SCAN+rVV10's, and it had no search of its own for other sites or paths.", "search": "The learned potential PET-MAD-S v1.6.0, corrected to this case's 17 r²SCAN+rVV10 points, proposed the structures. From 6 unlike places it found 2 sites and traced 2 paths between sites, and 1 exchange with one surface atom, of which DFT followed the lowest if it came within about 0.6 eV of the hops. Every energy here is DFT's, but which sites a saddle joins, and the stability of each point in other directions, rest on that corrected potential. An exchange that DFT didn't follow can still end far below the adatom's lowest site.", "left_out": "The energies have no zero-point or thermal part, and no spin–orbit coupling. The cell is neutral, and the surface has no defects but those named."}, "known_errors": ["No measurement on a strained, capped, alloyed or partly covered metal was compared. Against 87 measured barriers on flat faces, mostly of metals, r²SCAN+rVV10's median error is 26% (0.08 eV), more often too high than too low, which misses our mark of 20%. Between cases that share an adatom or a substrate and differ by over 0.1 eV, it has the right order in 169 of 186 pairs, with a mean error of 47% of the mean difference. The measurements have errors too, and those of different laboratories sometimes differ severalfold. On the 67 that all three have, the median errors are 25% in r²SCAN+rVV10, 26% in PBEsol and 19% in RPBE.", "Against 26 measured adsorption energies of metal atoms, nearly all on metals, r²SCAN+rVV10's median error is 26% (0.53 eV; always guessing the measured median gives 15%), and it binds too strongly in 21. That misses our mark of 10%.", "A harder search from other starts, begun on another potential, was made for 24 random cases of this sort. It changed none of 31 barriers by over 0.03 eV, and 2 more had a value in only one of the searches. Rearranged structures are only met by chance, and it met one over 0.1 eV below the usual search's lowest in 1 of those cases. In one its lowest site was 1.6 eV (20%) higher.", "In 15 random cases on flat metals, two more layers with a finer k-mesh and more vacuum changed barriers by a mean of 0.01 eV (2% of their mean size) and at most 0.03 eV, and adsorption energies by a mean of 0.04 eV (1% or less of their mean size) and at most 0.14 eV. In 1 case the larger cell gave no barrier. In one more the two cells' lowest sites were unlike structures, 2.8 eV apart.", "In 11 random cases on flat metals, a wider cell changed barriers by a mean of 0.01 eV (3% of their mean size) and at most 0.07 eV, and adsorption energies by a mean of 0.04 eV (1% of their mean size) and at most 0.11 eV. In one more the two cells' lowest sites were unlike structures, 1.1 eV apart."], "meanings": "An adsorption energy is from the clean slab and the free atom, and is negative where the atom binds. A barrier for hopping is the highest saddle on the lowest route that was found from the adatom's lowest site to a copy of it, less that site's energy. A structure counts as rearranged, and not as a site, if an atom of the slab has left its place, or if the adatom lies over 2 Å below where it would touch the slab from above (by covalent radii).", "energies_eV": {"barrier for hopping, in the easiest direction": {"r²SCAN+rVV10": 0.405, "PBEsol": 0.424, "RPBE": 0.406}, "adsorption energy": {"r²SCAN+rVV10": -6.257, "PBEsol": -7.096, "RPBE": -5.834}}, "agreement_between_methods": ["The barrier for hopping spans 0.019 eV among these 3 methods, or 5% of their mean size.", "The adsorption energy spans 1.262 eV among these 3 methods, or 20% of their mean size.", "They agree on the sign of each energy that more than one of them gives."], "rates_per_second": {"about": "At 25, 100, 250 and 400 °C, for crossing one copy of that saddle from the site that its barrier counts from, by transition-state theory with no tunnelling or recrossing. Every method takes r²SCAN+rVV10's prefactors, which treat the adatom alone, on a held slab, as a quantum harmonic oscillator. The prefactors haven't been checked against measurements, and an error of 0.1 eV in a barrier changes a rate 49-fold at 25 °C and 5.6-fold at 400 °C.", "hopping, in the easiest direction": {"prefactor": "2.1e12, 2.1e12, 2.1e12, 2.1e12 (from vibrations of 2.8, 2.8 and 6.2 THz at the site, and 3.9 and 6.1 THz across the saddle)", "r²SCAN+rVV10": "3.0e5, 7.2e6, 2.6e8, 2.0e9", "PBEsol": "1.4e5, 4.0e6, 1.7e8, 1.4e9", "RPBE": "2.9e5, 6.9e6, 2.6e8, 1.9e9", "fastest_over_slowest": "2.1, 1.8, 1.5, 1.4"}}, "routes_in_r²SCAN+rVV10": {"barrier for hopping, in the easiest direction": "Routes of this height span the whole plane. On the corrected potential one of them has 2 moves, of 1.6 and 1.6 Å, and advances by (-2.7, 0.0) Å."}, "sites_and_saddles_in_r²SCAN+rVV10": {"lowest site": {"place": "an hcp hollow (above an atom of the second layer)", "nearest_neighbours_A": "3 Re at 2.42", "height_over_the_clean_slab's_outermost_atom_A": 1.91, "most_displaced_atom_of_the_slab": "Re, by 0.14 Å", "adatom's_Bader_charge_e": 0.23, "adatom's_Hirshfeld_moment_muB": 0.0, "change_in_the_work_function_eV": -0.84, "atoms_around_the_adatom_A": "W 0.00 0.00 0.00; Re 1.40 0.81 -1.80; Re -0.01 -1.62 -1.80; Re -1.42 0.81 -1.79; Re 2.67 -1.55 -1.92; Re -0.01 3.10 -1.92; Re -2.70 -1.55 -1.92; Re -0.01 0.00 -3.95"}, "saddle of the hop": {"energy_over_the_lowest_site_eV": 0.405, "place": "a bridge", "nearest_neighbours_A": "2 Re at 2.35, 1 Re at 2.75", "height_over_the_clean_slab's_outermost_atom_A": 1.86, "most_displaced_atom_of_the_slab": "Re, by 0.17 Å", "adatom's_Bader_charge_e": 0.18, "adatom's_Hirshfeld_moment_muB": 0.0, "change_in_the_work_function_eV": -0.83, "adatom's_rough_share_of_the_motion_along_the_path": 0.89, "atoms_around_the_adatom_A": "W 0.00 0.00 0.00; Re 1.49 -0.14 -1.82; Re -1.49 -0.14 -1.82; Re 0.00 2.16 -1.69; Re 0.00 -2.43 -1.76; Re -2.70 2.24 -1.87; Re 2.70 2.24 -1.87; Re 0.00 -0.90 -3.92; Re -2.71 -2.47 -1.87; Re 2.71 -2.47 -1.87"}, "other site 1": {"energy_over_the_lowest_site_eV": 0.31, "place": "an fcc hollow (above no atom of the second layer)", "nearest_neighbours_A": "3 Re at 2.43", "height_over_the_clean_slab's_outermost_atom_A": 1.92, "most_displaced_atom_of_the_slab": "Re, by 0.13 Å", "adatom's_Bader_charge_e": 0.2, "adatom's_Hirshfeld_moment_muB": 0.0, "change_in_the_work_function_eV": -0.88, "atoms_around_the_adatom_A": "W 0.00 0.00 0.00; Re -1.41 -0.81 -1.81; Re 1.41 -0.81 -1.81; Re 0.00 1.63 -1.81; Re 0.00 -3.12 -1.91; Re -2.70 1.56 -1.91; Re 2.70 1.56 -1.91"}}, "clean_surface": {"work_function_eV": {"r²SCAN+rVV10": 5.31, "PBEsol": 5.26, "RPBE": 4.96}, "top_layer's_d_band_centre_from_the_Fermi_level_eV": {"r²SCAN+rVV10": {"Re": -0.59}}}, "free_atom": {"moment_muB": {"r²SCAN+rVV10": 6.0, "PBEsol": 6.0, "RPBE": 6.0}, "note": "Each is that method's lowest state, while the real atom has 4 unpaired electrons (by ASE's table)."}, "run_times": ["r²SCAN+rVV10 relaxation of a bulk metal in the DFT code (2 atoms): 12 s on 8 vCPUs (AMD EPYC).", "r²SCAN+rVV10 relaxation of a clean slab (80 atoms): 556 s on 16 vCPUs (AMD EPYC).", "search for sites and paths on the learned potential PET-MAD-S v1.6.0 (81 atoms): 288 s on 8 vCPUs (AMD EPYC).", "r²SCAN+rVV10 single points that steer the search in the DFT code, 3 runs (81 atoms): 12 to 21 s each on one H100.", "search for sites and paths on the learned potential PET-MAD-S v1.6.0, corrected to the DFT points so far, 2 runs (81 atoms): 199 to 202 s each on 8 vCPUs (AMD EPYC).", "r²SCAN+rVV10 points that settle a minimum, and its search for lower states, in the DFT code, 2 runs (81 atoms): 51 to 80 s each on one H100.", "r²SCAN+rVV10 points that settle a saddle, and its search for lower states, in the DFT code (81 atoms): 57 s on one H100.", "r²SCAN+rVV10 single point of a clean slab, with the search for lower states, in the DFT code (80 atoms): 997 s on 16 vCPUs (AMD EPYC).", "r²SCAN+rVV10 states of a free atom in the DFT code (1 atoms): 31 s on 8 vCPUs (AMD EPYC).", "r²SCAN+rVV10 single points for the adatom's vibrations in the DFT code, 2 runs (81 atoms): 25 to 29 s each on one H100.", "PBEsol relaxation of a bulk metal in the DFT code (2 atoms): 8 s on 8 vCPUs (AMD EPYC).", "PBEsol relaxation of a clean slab, 2 runs (80 atoms): 25 to 279 s each on 16 vCPUs (AMD EPYC).", "PBEsol single point of a clean slab, with the search for lower states, in the DFT code (80 atoms): 459 s on 16 vCPUs (AMD EPYC).", "PBEsol states of a free atom in the DFT code (1 atoms): 13 s on 8 vCPUs (AMD EPYC).", "PBEsol points that settle a minimum, and its search for lower states, in the DFT code (81 atoms): 48 s on one H100.", "PBEsol points that settle a saddle, and its search for lower states, in the DFT code (81 atoms): 35 s on one H100.", "RPBE relaxation of a bulk metal in the DFT code (2 atoms): 8 s on 8 vCPUs (AMD EPYC).", "RPBE relaxation of a clean slab, 2 runs (80 atoms): 24 to 270 s each on 16 vCPUs (AMD EPYC).", "RPBE single point of a clean slab, with the search for lower states, in the DFT code (80 atoms): 439 s on 16 vCPUs (AMD EPYC).", "RPBE states of a free atom in the DFT code (1 atoms): 13 s on 8 vCPUs (AMD EPYC).", "RPBE points that settle a minimum, and its search for lower states, in the DFT code (81 atoms): 41 s on one H100.", "RPBE points that settle a saddle, and its search for lower states, in the DFT code (81 atoms): 37 s on one H100."]}